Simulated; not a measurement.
{"material": "amorphous SiO₂/largely crystalline HfO₂ with an oxide layer of 75% Ag and 25% Sr", "family": "dipole layers between amorphous silica and largely crystalline hafnia", "design": {"dopant": "Ag", "codopant": "Sr", "share": 25}, "added_cations_1e14_per_cm2": {"Ag": 5.44, "Sr": 1.81}, "method": "Learned potentials made this structure. NEP89 quenched the two films, and PET-MAD relaxed them, and then, with every mass set to 25 u, melted the middle of the stack at 5000 K, held it at 3200 K for 4.5 ps, cooled it to 1400 K in 9 ps and then to 100 K, and relaxed it. r²SCAN at 500 eV (PAW, Γ point, dipole correction) then relaxed it for up to 12 steps, towards 0.12 eV/Å. Atoms tagged 0 stayed where the potentials put them, and those tagged 2 moved as one body. The undoped stacks' and crystalline oxides' values were calculated beforehand in the DFT code, with the same PAW files. A threshold shift is the vacuum step of a blank, which is the same stack with a layer of HfO₂, less this stack's.", "check_against_measurements": "This method missed its check: for six elements, differences between mean shifts were 0.32 V off, where 0.25 was allowed and predicting no change gives 0.44. That supports a large change's direction, and not its size. The other quantities are unchecked. No measured shift was compared for Ag. Measured with Sr alone, in other stacks: the most negative of five caps of unknown dose (Kirsch et al., Applied Physics Letters, 2008), whose shifts were 0.25 to 0.6 V in size (Sivasubramani et al., VLSI Symposium 2007).", "limits": "There is no silicon channel, gate metal or fixed charge, and the layer was put at the interface by hand. The potentials have no explicit long-range electrostatics. PET-MAD's energies favour large dipoles more than r²SCAN's do, so it probably exaggerates differences between layers. The slab's free faces can set its gap. The melt's height is fixed by an assumed volume for each oxide, which the added thickness mostly repeats.", "note": "This is one small glass. Its step scatters from glass to glass by 0.6 to 1.2 V, depending on the layer, so only the mean of many is a prediction. A state's shares are as the DFT code divides it among the atoms, and another division would give other shares.", "zero_of_the_shifts": "The blank only adds HfO₂ to HfO₂, which should shift nothing, yet its vacuum step lies 0.26 ± 0.05 V from that of the stack with no layer, for an unknown cause. So the zero of these shifts is unsure by about that much, and those from the blank were mostly more negative than the measured ones.", "threshold_shift_of_all_cells_V": {"mean": -1.051, "standard_error": 0.075, "cells": 123, "mean_from_the_stack_with_no_layer": -0.787}, "r2SCAN": {"vacuum_step_hafnia_less_silica_eV": -1.877, "slab_gap_eV": 2.312, "highest_filled_state_shares": {"O": 0.41, "Si": 0.02, "Hf": 0.0, "Ag": 0.56, "Sr": 0.0}, "lowest_empty_state_shares": {"O": 0.47, "Si": 0.0, "Hf": 0.31, "Ag": 0.22, "Sr": 0.01}, "threshold_shift_V": 0.288, "largest_force_left_eV_per_angstrom": 0.358, "dopants": {"Ag": {"effective_coordination_number": 3.06, "oxygen_bond_angstrom": 2.265, "share_of_its_oxygens_on_Si": 0.56, "share_of_its_oxygens_on_Hf": 0.5}, "Sr": {"effective_coordination_number": 5.16, "oxygen_bond_angstrom": 2.529, "share_of_its_oxygens_on_Si": 0.6, "share_of_its_oxygens_on_Hf": 0.5}}, "Si_O_Si_bridges": 42, "oxygens_on_one_Si": 12, "O_O_bonds": 0}, "structure_from_the_learned_potentials": {"cell_angstrom": [10.5, 10.5, 29.0], "elements": "O Si O O Si O O O O O O O Si Si O O Si Si O O Si O O O O O O Si Si O Si Si O Si Si Si O Si O O O Si Si O O O O O Si Si O O Si Si O O O O O O Si O O O O Si O O O O Si O O O O Hf O O Hf O O O O O O O Hf O O O O O O Hf O O O O Hf O O O Hf Hf O O Hf Hf O O O O O O O O Hf O Hf O Hf Hf O Hf O Hf O Hf O Hf Hf O Hf O O Hf O Hf Hf O O Hf O Hf Ag O O O Ag Sr Ag Ag O Sr Ag Ag O", "tags": "1110101000100111000001001001111110110001010111110001001000010100101100101222221122111122212121221122121111222111111212221222212121112121222112111111111111111", "positions_angstrom": [[2.8, 5.481, 10.727], [8.1, 4.832, 14.115], [10.178, 2.023, 10.942], [10.174, 3.996, 5.484], [5.845, 2.909, 11.346], [6.128, 1.006, 5.961], [5.649, 1.532, 10.45], [4.032, 7.667, 8.585], [0.287, 7.834, 7.799], [8.171, 8.088, 8.149], [8.688, 7.893, 12.207], [9.475, 1.37, 5.875], [5.433, 10.312, 6.856], [3.362, 4.209, 9.854], [9.92, 8.709, 10.119], [0.189, 0.672, 14.784], [9.619, 8.668, 8.549], [2.504, 10.096, 7.117], [2.319, 4.42, 5.862], [2.261, 8.677, 6.315], [0.765, 8.012, 6.255], [7.105, 6.854, 10.319], [1.303, 0.606, 6.744], [10.314, 9.224, 5.644], [3.141, 9.799, 13.12], [5.412, 8.695, 6.538], [7.575, 3.194, 5.785], [2.065, 6.737, 11.448], [10.155, 8.084, 11.591], [4.835, 3.924, 10.51], [1.011, 10.252, 15.856], [8.569, 1.794, 11.0], [10.375, 4.32, 10.042], [4.936, 7.294, 7.281], [1.951, 8.815, 13.425], [0.711, 3.301, 10.978], [6.409, 2.52, 8.088], [6.594, 1.3, 9.149], [6.242, 6.45, 7.728], [2.204, 3.034, 10.186], [8.523, 5.543, 8.707], [7.434, 6.874, 11.944], [10.264, 0.127, 6.528], [8.101, 1.074, 9.635], [0.987, 3.69, 12.46], [8.349, 3.177, 14.117], [0.567, 9.03, 12.549], [9.441, 5.335, 14.91], [9.132, 2.937, 6.192], [0.816, 5.0, 6.116], [6.099, 10.469, 8.339], [2.348, 7.999, 10.508], [6.217, 2.586, 6.463], [9.75, 4.507, 8.581], [0.443, 6.65, 11.484], [9.269, 3.171, 7.796], [0.504, 5.069, 7.714], [4.152, 6.164, 6.404], [0.719, 6.55, 5.551], [4.416, 9.659, 10.434], [3.755, 4.588, 6.635], [2.5, 7.23, 12.994], [2.544, 9.824, 8.709], [3.454, 4.271, 8.199], [7.932, 5.45, 12.606], [7.463, 6.754, 8.721], [5.39, 2.743, 12.877], [6.164, 7.423, 12.735], [3.888, 0.28, 6.715], [4.923, 3.544, 6.136], [3.428, 8.77, 9.61], [9.679, 10.195, 7.991], [0.021, 9.763, 17.063], [2.579, 2.472, 21.496], [10.354, 2.464, 21.691], [3.984, 7.713, 21.986], [2.612, 0.715, 23.447], [7.863, 0.715, 23.448], [10.46, 4.664, 16.467], [6.097, 8.336, 16.422], [10.347, 5.96, 21.695], [7.857, 4.214, 23.462], [10.064, 3.994, 19.871], [3.573, 9.293, 17.683], [1.188, 0.312, 19.449], [3.979, 7.82, 19.858], [9.23, 4.21, 21.987], [2.608, 4.212, 23.457], [0.173, 0.709, 23.506], [2.357, 2.68, 18.552], [2.571, 5.958, 21.499], [4.351, 2.968, 17.014], [7.821, 5.958, 21.501], [8.46, 2.596, 18.7], [7.83, 2.474, 21.501], [10.354, 9.458, 21.688], [4.207, 6.116, 17.006], [9.83, 6.066, 17.677], [1.321, 2.463, 23.079], [7.86, 7.711, 23.452], [5.175, 0.529, 16.422], [5.419, 7.718, 23.516], [3.321, 4.472, 17.874], [9.031, 1.324, 14.012], [7.291, 1.588, 17.564], [7.386, 4.204, 18.94], [3.984, 4.214, 21.986], [6.572, 2.466, 23.083], [5.1, 9.463, 21.695], [3.975, 0.525, 19.682], [9.405, 1.048, 19.764], [1.923, 4.527, 16.253], [9.31, 7.723, 19.938], [4.498, 4.528, 19.694], [8.024, 9.527, 18.248], [0.169, 7.712, 23.511], [6.278, 5.428, 19.882], [5.423, 0.714, 23.509], [9.235, 7.709, 21.984], [5.416, 4.214, 23.515], [9.927, 9.515, 18.951], [3.989, 0.716, 21.983], [2.608, 7.711, 23.454], [6.567, 5.963, 23.087], [5.105, 2.467, 21.694], [6.946, 10.239, 16.679], [5.097, 5.966, 21.7], [2.639, 9.309, 19.429], [2.578, 9.462, 21.498], [0.219, 6.194, 19.439], [4.823, 7.726, 17.886], [9.792, 3.009, 17.297], [1.32, 9.459, 23.079], [1.815, 5.356, 18.819], [7.83, 9.462, 21.499], [0.972, 2.278, 19.789], [0.166, 4.21, 23.513], [9.24, 0.71, 21.981], [6.57, 9.463, 23.081], [1.073, 8.105, 19.115], [8.378, 0.792, 12.25], [1.316, 5.958, 23.083], [1.545, 8.922, 15.013], [3.696, 1.143, 17.601], [5.791, 9.529, 12.098], [7.498, 3.074, 11.169], [6.745, 5.098, 14.954], [2.184, 0.71, 16.427], [1.82, 3.931, 14.275], [4.967, 6.749, 14.585], [7.964, 7.054, 17.004], [3.129, 0.989, 10.531], [7.673, 0.408, 14.986], [6.058, 2.73, 15.374], [4.07, 1.11, 13.165], [6.302, 9.88, 19.634], [6.411, 7.042, 18.909]]}, "structure_after_r2SCAN": {"cell_angstrom": [10.5, 10.5, 29.0], "elements": "O Si O O Si O O O O O O O Si Si O O Si Si O O Si O O O O O O Si Si O Si Si O Si Si Si O Si O O O Si Si O O O O O Si Si O O Si Si O O O O O O Si O O O O Si O O O O Si O O O O Hf O O Hf O O O O O O O Hf O O O O O O Hf O O O O Hf O O O Hf Hf O O Hf Hf O O O O O O O O Hf O Hf O Hf Hf O Hf O Hf O Hf O Hf Hf O Hf O O Hf O Hf Hf O O Hf O Hf Ag O O O Ag Sr Ag Ag O Sr Ag Ag O", "tags": "1110101000100111000001001001111110110001010111110001001000010100101100101222221122111122212121221122121111222111111212221222212121112121222112111111111111111", "positions_angstrom": [[2.714, 5.448, 10.69], [7.698, 4.84, 14.171], [10.112, 2.037, 11.049], [10.174, 3.996, 5.484], [5.736, 2.832, 11.354], [6.128, 1.006, 5.961], [5.604, 1.485, 10.414], [4.032, 7.667, 8.585], [0.287, 7.834, 7.799], [8.171, 8.088, 8.149], [8.628, 7.851, 12.228], [9.475, 1.37, 5.875], [5.433, 10.312, 6.856], [3.298, 4.178, 9.837], [9.851, 8.748, 10.125], [-0.54, 0.564, 14.779], [9.619, 8.668, 8.549], [2.504, 10.096, 7.117], [2.319, 4.42, 5.862], [2.261, 8.677, 6.315], [0.765, 8.012, 6.255], [7.08, 6.845, 10.309], [1.303, 0.606, 6.744], [10.314, 9.224, 5.644], [3.134, 9.427, 13.552], [5.412, 8.695, 6.538], [7.575, 3.194, 5.785], [1.943, 6.682, 11.414], [10.07, 8.074, 11.566], [4.749, 3.878, 10.543], [0.383, 10.217, 15.821], [8.51, 1.817, 11.023], [10.336, 4.287, 10.042], [4.936, 7.294, 7.281], [1.728, 8.692, 13.539], [0.701, 3.263, 10.94], [6.409, 2.52, 8.088], [6.594, 1.3, 9.149], [6.242, 6.45, 7.728], [2.143, 2.976, 10.07], [8.523, 5.543, 8.707], [7.327, 6.893, 11.94], [10.264, 0.127, 6.528], [8.105, 1.12, 9.628], [1.2, 3.72, 12.335], [7.761, 3.177, 14.191], [0.519, 9.019, 12.492], [9.027, 5.206, 15.03], [9.132, 2.937, 6.192], [0.816, 5.0, 6.116], [6.099, 10.469, 8.339], [2.32, 7.954, 10.518], [6.217, 2.586, 6.463], [9.75, 4.507, 8.581], [0.321, 6.634, 11.382], [9.269, 3.171, 7.796], [0.504, 5.069, 7.714], [4.152, 6.164, 6.404], [0.719, 6.55, 5.551], [4.334, 9.611, 10.554], [3.755, 4.588, 6.635], [2.242, 7.1, 13.029], [2.544, 9.824, 8.709], [3.454, 4.271, 8.199], [7.696, 5.453, 12.653], [7.463, 6.754, 8.721], [5.208, 2.534, 12.84], [6.061, 7.556, 12.636], [3.888, 0.28, 6.715], [4.923, 3.544, 6.136], [3.398, 8.746, 9.63], [9.679, 10.195, 7.991], [-0.591, 9.718, 17.044], [1.758, 2.647, 21.371], [9.532, 2.638, 21.566], [3.162, 7.888, 21.861], [1.79, 0.89, 23.322], [7.042, 0.89, 23.323], [9.973, 4.702, 16.701], [5.356, 8.492, 16.339], [9.526, 6.135, 21.57], [7.036, 4.389, 23.337], [8.925, 4.272, 19.832], [2.815, 9.45, 17.582], [0.37, 0.503, 19.338], [3.184, 7.987, 19.74], [8.409, 4.385, 21.862], [1.786, 4.387, 23.332], [-0.648, 0.884, 23.381], [1.761, 2.7, 18.53], [1.75, 6.133, 21.374], [3.667, 3.126, 16.972], [7.0, 6.133, 21.376], [7.639, 2.718, 18.658], [7.009, 2.649, 21.376], [9.533, 9.633, 21.562], [3.471, 6.231, 17.002], [9.056, 6.208, 17.611], [0.5, 2.638, 22.954], [7.039, 7.886, 23.327], [4.561, 0.754, 16.406], [4.598, 7.893, 23.391], [2.625, 4.553, 17.846], [8.323, 1.272, 14.073], [6.964, 1.816, 17.082], [6.361, 4.214, 18.692], [3.162, 4.389, 21.861], [5.751, 2.641, 22.958], [4.279, 9.638, 21.57], [3.273, 0.626, 19.574], [8.49, 1.132, 19.686], [1.339, 4.624, 16.207], [8.491, 7.87, 19.811], [3.678, 4.704, 19.659], [7.254, 9.727, 18.166], [-0.652, 7.886, 23.386], [5.512, 5.556, 19.776], [4.602, 0.889, 23.384], [8.414, 7.884, 21.858], [4.595, 4.389, 23.39], [9.14, 9.648, 18.88], [3.168, 0.891, 21.858], [1.787, 7.886, 23.329], [5.746, 6.138, 22.962], [4.283, 2.642, 21.568], [6.264, 10.348, 16.529], [4.276, 6.141, 21.575], [1.836, 9.46, 19.303], [1.757, 9.637, 21.373], [-0.616, 6.349, 19.373], [4.075, 7.873, 17.787], [9.47, 2.982, 17.717], [0.499, 9.634, 22.954], [0.745, 5.09, 18.63], [7.009, 9.636, 21.374], [0.096, 2.499, 19.461], [-0.655, 4.385, 23.388], [8.419, 0.886, 21.856], [5.749, 9.638, 22.956], [0.333, 8.164, 19.121], [8.209, 0.756, 12.212], [0.495, 6.133, 22.958], [1.035, 8.909, 15.023], [2.981, 1.254, 17.517], [6.124, 9.724, 11.903], [7.393, 3.052, 11.216], [6.326, 5.288, 14.925], [1.469, 0.809, 16.339], [1.341, 4.087, 14.268], [4.563, 7.178, 14.316], [7.079, 6.838, 16.709], [3.101, 0.983, 10.525], [6.924, 0.127, 14.708], [5.397, 2.999, 15.347], [4.047, 0.745, 13.172], [5.483, 10.18, 19.482], [5.646, 7.163, 18.82]]}, "run_times": ["melt and quench of 2 cells with the learned potential PET-MAD, 64 runs (157 atoms): 2,708 to 5,599 s each on 4 vCPUs (AMD EPYC, Intel Xeon).", "r²SCAN relaxation, 125 runs (157 atoms): 108 to 845 s each on 16 vCPUs (AMD EPYC, Intel Xeon).", "HSE06 single point, 4 runs (157 atoms): 424 to 968 s each on 16 vCPUs (AMD EPYC, Intel Xeon)."]}